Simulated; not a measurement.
{"formula": "Zr2TiTe6", "space_group": "C2/m", "property": "surface energy and work function", "of": {"face": "(4 0 -1)", "terminations": ["Te, with Te at 1.15 Å, Ti at 1.97 Å, Te at 2.38 Å and Zr at 3.21 Å beneath it as cut", "Te, with Te at 1.23 Å, Zr at 2.07 Å, Te at 2.59 Å and Zr at 3.32 Å beneath it as cut"]}, "method": {"name": "r²SCAN+rVV10 on a slab", "program": "dft", "known_error": "In our r²SCAN tests, work functions were 0.2 eV too low on average and up to 0.7 (37 faces of 16 crystals), and five elements' mean surface energies within 21% of measurement; compounds' are untested."}, "notes": ["The surface stress is rough: in our test on one face of a metal, it went from 0.8 to 1.9 N/m with the mesh and the thickness.", "Layers, chains or molecules can stay where the learned potential left them, with forces under the limit, so the outer atoms' moves are unsure.", "The cut isn't flat, but goes round some atoms.", "The cut breaks 1.4 Ti–Te (2.80 Å) and 1.4 Zr–Te (2.88 Å) bonds per nm², for the two new faces together.", "The slab's two sides differ, so its energy and stress are their means, and any pair of numbers is in the order of the terminations.", "The slab is bare and stoichiometric. A learned potential (PET-OMat) chose its cut and starting positions, from which r²SCAN+rVV10 relaxed it, with its middle held. A reconstruction may have been missed, and no other thickness was tried.", "The values leave out spin–orbit coupling."], "caution": "Some of these results are doubtful; see the notes after them.", "structure": {"cell": {"a": 15.026, "b": 3.92, "c": 9.538, "beta": 107.63}, "sites": [["Zr", "4i", 0.3342, 0, 0.6692], ["Ti", "2a", 0, 0, 0], ["Te", "4i", 0.0203, 0, 0.3015], ["Te", "4i", 0.3116, 0, 0.3554], ["Te", "4i", 0.3638, 0, 0.9816]], "relaxed_in": "r²SCAN+rVV10", "starting_structure": "a calculated one from the Alexandria database", "slab": {"atoms": 27, "thickness_A": 11.2, "surface_cell": {"a": 3.92, "b": 18.37, "gamma": 83.9}}}, "values": {"mean_surface_energy_J_per_m2": 0.37, "work_function_eV": [5.2, 5.28], "mean_tensile_surface_stress_averaged_over_directions_N_per_m": 0.1, "outer_atoms_move_out_from_slab_middle_A": [{"Te": -0.7}, {"Te": -0.43}]}, "ground_state": {"method": "r²SCAN+rVV10", "program": "dft", "energy_above_hull_meV_per_atom": 12, "magnetic_order": "none"}, "notes_on_the_results": {"notes": ["Relaxing moves Te atoms by up to 1.0 Å, so the values are of a face that has rearranged, and may no longer end as it was cut.", "Another cut of this face gives 0.39 J/m²."]}, "run_times": {"this_property": ["The learned potential PET-OMat, first guess at the structure, which DFT may not use (9 atoms): 8 s on 4 vCPUs (AMD EPYC).", "The learned potential PET-OMat, screening and relaxations of candidate slabs, 3 runs (at most 112 atoms): from 90 s (1 face) to 4.2 min (15 faces) on 16 vCPUs (AMD EPYC), summing to 7.7 min.", "r²SCAN+rVV10 relaxation in a fixed cell, 5 runs (cell with vacuum): from 26 s (18 atoms, 40 k-points, 4 steps) to 2.6 min (27 atoms, 20 k-points, 6 steps) on 16 vCPUs, summing to 9.0 min.", "r²SCAN+rVV10 single point, 8 runs: from 36 s (27 atoms, 56 k-points, cell with vacuum) to 2.0 min (27 atoms, 42 k-points, cell with vacuum) on 16 vCPUs, summing to 7.7 min.", "Together these used 6.5 vCPU-hours.", "These runs were for 5 cuts of its faces together."]}}